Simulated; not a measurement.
{"formula": "Na3LaBi2S6", "space_group": "C2/m", "property": "Bader charges", "method": {"name": "r²SCAN, with Bader's analysis of the density", "program": "our DFT code", "known_error": "In our tests on over 100 crystals, our DFT code's and VASP's mean charges of an element differed by 0.01 e in the median, and by about 0.3 e at most, in perchlorates, where our DFT code's match a calculation with all the electrons."}, "notes": ["A Bader charge is not an oxidation state: in a salt it's usually smaller, and in an alloy it also counts how the atoms share the space.", "Our own script averages the atoms' charges, and gives any maximum of the density on a bond between two like atoms of a non-metal or metalloid to those atoms.", "The values leave out spin–orbit coupling.", "The remaining notes are on the crystal's structure and ground state.", "Without spin–orbit coupling, the gap in r²SCAN of a compound of Pb, Bi or Po can be far wider than the real one, as it is in PbTe and Bi₂Te₃.", "With spin–orbit coupling a gap in r²SCAN is usually too narrow, so it needn't be nearer the real one than the gap without."], "values": {"mean_charges_e": {"Na": 0.87, "La": 1.92, "Bi": 1.38, "S": -1.21}, "mean_basin_volumes_Å3": {"Na": 9.6, "La": 21.1, "Bi": 21.9, "S": 33.3}}, "structure": {"cell": {"a": 7.108, "b": 12.315, "c": 7.106, "beta": 109.43}, "sites": [["Na", "2a", 0, 0, 0], ["Na", "4g", 0, 0.33, 0], ["La", "2d", 0, 0.5, 0.5], ["Bi", "4h", 0, 0.1665, 0.5], ["S", "4i", 0.2405, 0, 0.7395], ["S", "8j", 0.2485, 0.3303, 0.7376]], "relaxed_in": "r²SCAN", "starting_structure": "a calculated one from the Alexandria database"}, "ground_state": {"method": "r²SCAN", "program": "our DFT code", "energy_above_hull_meV_per_atom": 0, "magnetic_order": "none"}, "run_times": {"this_property": ["Our DFT code, r²SCAN single point with Bader charges (12 atoms, 135 k-points): 14 s on 4 vCPUs (AMD EPYC)."]}}